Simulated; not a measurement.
{"formula": "Ru2TaSn", "space_group": "I4/mmm", "property": "orbital make-up of the electronic states", "method": {"name": "r²SCAN, with Löwdin's projections of the states", "program": "our DFT code", "known_error": "In our tests on 61 crystals, our DFT code and VASP agreed within 0.05 eV on a centre and 1 point on a share nine times in ten, but another choice of orbitals often changes a share by 10 to 60% of itself, and typically moves a centre by 0.1 eV, or by 0.3 for an early metal's d and 0.7 for a metal's p."}, "notes": ["Our DFT code projects the states on free atoms' orbitals, made orthogonal by Löwdin's method, and our own script averages over energy, so counts and shares are approximate.", "A shell's centre is the mean energy of the middle 80% of its filled states, over all its element's atoms, and its marks are the means around their 10% and 90% points. Its count includes its share of the bonds, so a formally empty shell has one too.", "Energies are from the Fermi level, and states are counted down to −12 eV, or −17 for Ta 5d, Sn 5s and Sn 5p. A shell may have gaps between its marks, so its centre is a mean and needn't be a level. Weight in a distant band can pull a mark far out, and the centre too.", "Densities of states are of both spins, and are converged to about 5%, except beside narrow peaks and in dips. Those at the Fermi level are averaged over about 0.1 eV, so beside a steep edge they take in its tail.", "The rest of the states lies in shells that aren't named, such as most elements' outer s, or in no orbital, as between the atoms. Most metals' empty p shells aren't projected on, so their neighbours' counts and shares take in part of that weight.", "These states are calculated without spin–orbit coupling, which would split Sn 5p and Ta 5d.", "The remaining notes are on the crystal's structure and ground state.", "The magnetic orders were compared without spin–orbit coupling, which is strong on Ru, and can change which is lowest.", "r²SCAN can give a metal moments that are too large, or that the real one lacks, and can choose the wrong order."], "caution": "The crystal's structure or ground state is in some doubt; see the notes after the results.", "structure": {"cell": {"a": 4.567, "c": 6.159}, "sites": [["Ru", "4d", 0, 0.5, 0.25], ["Ta", "2a", 0, 0, 0], ["Sn", "2b", 0, 0, 0.5]], "relaxed_in": "r²SCAN", "starting_structure": "a calculated one from the Open Quantum Materials Database"}, "values": {"filled_shells": {"Ru 4d": {"electrons_per_atom": 7.5, "centre_eV": -3.31, "lower_mark_eV": -5.6, "upper_mark_eV": -1.5}, "Ta 5d": {"electrons_per_atom": 3.7, "centre_eV": -3.88, "lower_mark_eV": -6.5, "upper_mark_eV": -1.9}, "Sn 5s": {"electrons_per_atom": 1.2, "centre_eV": -9.64, "lower_mark_eV": -10.7, "upper_mark_eV": -4.8}, "Sn 5p": {"electrons_per_atom": 2.7, "centre_eV": -5.03, "lower_mark_eV": -6.9, "upper_mark_eV": -2.3}}, "states_at_the_fermi_level_per_eV_per_atom": 0.37, "mean_states_per_eV_per_atom_in_ranges_from_the_fermi_level": {"−1.5 to 0 eV": 0.25, "−0.3 to 0 eV": 0.38, "0 to 0.3 eV": 0.42, "0 to 1.5 eV": 1.02}, "shares_at_the_fermi_level_percent": {"Ru 4d": 49, "Ta 5d": 35, "Sn 5p": 9, "Sn 5s": 1, "the rest": 6}, "states_at_the_fermi_level_per_eV_per_atom_of_its_element": {"Ru 4d": 0.36, "Ta 5d": 0.51, "Sn 5s": 0.018, "Sn 5p": 0.14}}, "ground_state": {"method": "r²SCAN", "program": "our DFT code", "energy_above_hull_meV_per_atom": 26, "magnetic_order": "antiferromagnetic", "kind_of_order_is_decided_in_this_method": false}, "notes_on_the_results": {"notes": ["Within 1.5 eV of the Fermi level the density of states, per eV and atom and averaged over about 0.1 eV, is highest (1.87) at +0.50 eV. Within 1.5 eV of the Fermi level it is lowest (0.057) at −0.90 eV.", "The remaining notes are on the crystal's structure and ground state.", "The crystal's relaxation began in space group Fm-3m with 4 atoms in the primitive cell, and didn't keep that symmetry.", "The crystal lies 26 meV per atom above another structure of this formula, one from OQMD in space group I4/mmm too, with much the same sites.", "The magnetic order is undecided, since the lowest states are too close to rank with confidence."]}, "run_times": {"this_property": ["Our DFT code, r²SCAN single point with density of states (8 atoms, 384 k-points, 2,475-point k-mesh for the density of states, spin-polarised): 39 s on 16 vCPUs (AMD EPYC)."]}}